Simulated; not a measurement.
{"formula": "Ba5GeBr5", "space_group": "C2/m", "property": "relaxed structure and formation energy", "method": {"name": "r²SCAN+rVV10", "program": "dft"}, "notes": ["A learned potential took the relaxation's first steps, and DFT finished it. No distortion of lower symmetry was looked for, except any that an order of spins or orbitals brings, so the crystal may be unstable against one.", "The hull is built from a list of measured and predicted phases of these elements, in the same method. Most of those were relaxed by a learned potential and then loosely by DFT, which in a few left the potential's cell as it was.", "The states at the Fermi level are averaged over about 0.1 eV.", "A label such as Ba1 counts that element's sites, in the structure's order.", "The formation energy is relative to bcc Ba, diamond Ge and solid Br₂.", "Our list of phases has no other structure of this formula, so none was compared."], "structure": {"cell": {"a": 14.828, "b": 6.604, "c": 9.41, "beta": 108.58}, "sites": [["Ba", "2a", 0, 0, 0], ["Ba", "4i", 0.3428, 0, 0.6783], ["Ba", "4i", 0.3413, 0, 0.1621], ["Ge", "2b", 0, 0.5, 0], ["Br", "2d", 0, 0.5, 0.5], ["Br", "4i", 0.1681, 0, 0.8283], ["Br", "4i", 0.1715, 0, 0.339]], "relaxed_in": "r²SCAN+rVV10", "before_relaxation": {"source": "a calculated one from the Alexandria database", "space_group": "C2/m", "cell": {"a": 15.255, "b": 6.697, "c": 9.565, "beta": 108.48}, "sites": [["Ba", "2a", 0, 0, 0], ["Ba", "4i", 0.3445, 0, 0.6823], ["Ba", "4i", 0.3458, 0, 0.1632], ["Ge", "2b", 0, 0.5, 0], ["Br", "2d", 0, 0.5, 0.5], ["Br", "4i", 0.1726, 0, 0.8372], ["Br", "4i", 0.1763, 0, 0.3355]]}}, "values": {"formation_energy_eV_per_atom": -1.902, "energy_above_hull_meV_per_atom": 30, "cohesive_energy_eV_per_atom": 3.96, "band_gap_eV": 0.0, "states_at_fermi_level_per_eV_per_atom": 0.31, "unenhanced_sommerfeld_coefficient_mJ_per_K2_per_mol_of_atoms": 0.72, "density_g_per_cm3": 4.41, "volume_Å3_per_atom": 39.7, "magnetic_order": "none", "dimensions_of_bonding": 3, "is_polar": false, "nearest_neighbours_Å": {"Ba–Ge": 3.18, "Ba–Br": 3.28}, "neighbours": {"Ba1": "2 Ge at 3.30 Å and 4 Br (2 at 3.37 and 2 at 3.39 Å)", "Ba2 and Ba3": "1 Ge at 3.18 to 3.19 Å and 5 Br at 3.28 to 3.43 Å", "Ge": "6 Ba (2 at 3.18, 2 at 3.19 and 2 at 3.30 Å) [octahedron]", "Br1": "4 Ba (2 at 3.28 and 2 at 3.30 Å)", "Br2": "5 Ba at 3.31 to 3.37 Å", "Br3": "5 Ba (2 at 3.31, 2 at 3.39 and 1 at 3.43 Å)"}, "lowest_mixture_of_other_formulas": [{"formula": "Ba4GeBr3", "space_group": "P2/c", "share_of_atoms": 0.727, "formation_energy_eV_per_atom": -1.698, "structure_is_from": "Alexandria"}, {"formula": "BaBr2", "space_group": "Pnma", "share_of_atoms": 0.273, "formation_energy_eV_per_atom": -2.556, "structure_is_from": "the Materials Project"}], "energy_above_that_mixture_meV_per_atom": 30}, "notes_on_the_results": {"notes": ["Through its 4 Br, Ba1 shares edges with 2 Ba, and corners with 12 Ba (Ba–Br–Ba 86 to 180°). Through its 5 Br, Ba2 shares edges with 5 Ba, and corners with 9 Ba (Ba–Br–Ba 85 to 180°). Through its 5 Br, Ba3 shares edges with 6 Ba, and corners with 7 Ba (Ba–Br–Ba 85 to 180°). That count leaves out Ge.", "No moments survive from a start with parallel spins."], "on_the_method": {"known_error": "On compounds with a large volume per atom in our tests, it missed measured formation enthalpies by 0.06 eV per atom and volumes by 1.7% on average. Its competing phases and elements may have used any of our builds. Put on one zero, their energies agreed within 0.13 meV per atom in nine of ten, but about one magnetic run in fifty ended in another state."}}, "run_times": {"relaxation_and_ground_state": ["The learned potential PET-MAD, first guess at the structure, which DFT may not use (11 atoms): 12 s on 4 vCPUs (AMD EPYC).", "r²SCAN+rVV10 single point, 2 runs (11 atoms): 15 s (36 k-points, light settings) and 35 s (30 k-points, spin-polarised) on 4 vCPUs (Intel Xeon).", "r²SCAN+rVV10 single point (11 atoms, 36 k-points, spin-polarised, light settings): 8 s on 16 vCPUs (Intel Xeon).", "r²SCAN+rVV10 relaxation, 2 runs (11 atoms): 11 s (100 k-points, 6 steps) and 19 s (240 k-points, 2 steps) on 16 vCPUs.", "r²SCAN+rVV10 single point with band energies (11 atoms, 120 k-points, bands at 154 k-points): 34 s on 16 vCPUs (Intel Xeon).", "Together these used 23 vCPU-minutes."]}}